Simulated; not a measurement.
{"formula": "LiMo2O5(AsO4)", "space_group": "Pmmn", "property": "Seebeck coefficient against doping and temperature", "of": {"carriers": "electrons"}, "method": {"name": "Boltzmann equation at a constant relaxation time, on HSE06's bands with spin–orbit coupling, as our own script fitted them to its levels and r²SCAN's", "program": "The DFT code and BoltzTraP2 26.3.1", "known_error": "In our only tests with gaps over 1 eV in r²SCAN, on three oxides and TiCoSb, whose gaps reach 2.2 eV, it fell short of all 14 measured coefficients, typically by a third. Our checks add no k-points between the lines that a note describes, so a value can occasionally be off by several times what they show, above all where many bands cross near an edge, as in a supercell."}, "notes": ["Each mass is that of one parabolic band with as many electrons and the same conductivity or Seebeck coefficient.", "While one sign of carrier conducts, the coefficient depends on how the relaxation time changes with energy, and not on its length. The second set of values has scattering in proportion to the density of states, which in doped crystals missed measurements by more, nearly always falling short, and sometimes had the wrong sign.", "Doping only moves the Fermi level in the static crystal's bands, which is crude at 10²¹ per cm³. Phonon drag and polarons are left out, and whether the crystal can be so doped or so heated isn't calculated.", "The remaining notes are on the crystal's structure and ground state.", "In a wide-gap oxide of Ti, V, Nb, Ta, Mo or W, the gap in r²SCAN is typically 0 to 15% below the measured edge of absorption, by our tests."], "caution": "Some of these results are doubtful; see the notes after them.", "structure": {"origin_choice": 2, "cell": {"a": 5.462, "b": 7.585, "c": 8.892}, "sites": [["Li", "2a", 0.25, 0.25, 0.1082], ["Mo", "4e", 0.25, 0.0398, 0.7617], ["As", "2b", 0.25, 0.75, 0.4566], ["O", "2a", 0.25, 0.25, 0.883], ["O", "4e", 0.25, 0.562, 0.5592], ["O", "4f", 0.007, 0.25, 0.6459], ["O", "8g", 0.0055, 0.5683, 0.8348]], "relaxed_in": "r²SCAN", "starting_structure": "a measured one from the Crystallography Open Database"}, "values": {"net_doping_per_cm3": [1e+18, 1e+19, 1e+20, 1e+21], "seebeck_coefficient_microvolt_per_K": {"300 K": [-666, -468, -270, -91], "600 K": [-734, -536, -338, -146], "900 K": [-771, -572, -374, -178]}, "seebeck_coefficient_with_scattering_by_density_of_states_microvolt_per_K": {"300 K": [-641, -443, -247, -71], "600 K": [-712, -514, -316, -130], "900 K": [-754, -556, -358, -166]}, "seebeck_coefficient_by_axis_microvolt_per_K": {"a": {"300 K": [-668, -469, -273, -97], "600 K": [-734, -535, -337, -141], "900 K": [-760, -562, -363, -162]}, "b": {"300 K": [-666, -468, -270, -87], "600 K": [-736, -538, -340, -151], "900 K": [-779, -581, -383, -190]}, "c": {"300 K": [-618, -420, -226, -89], "600 K": [-702, -503, -307, -119], "900 K": [-737, -539, -341, null]}}, "conductivity_over_relaxation_time_1e18_per_ohm_m_s": {"300 K": [0.013, 0.13, 1.3, 12], "600 K": [0.012, 0.12, 1.2, 11], "900 K": [0.011, 0.11, 1.1, 10]}, "conductivity_over_relaxation_time_by_axis_1e18_per_ohm_m_s": {"a": {"300 K": [0.017, 0.17, 1.7, 16], "600 K": [0.016, 0.16, 1.5, 14], "900 K": [0.014, 0.14, 1.4, 13]}, "b": {"300 K": [0.022, 0.22, 2.2, 20], "600 K": [0.02, 0.2, 2.0, 18], "900 K": [0.018, 0.18, 1.8, 17]}, "c": {"300 K": [0.00077, 0.0077, 0.07, 0.45], "600 K": [0.00051, 0.005, 0.049, 0.4], "900 K": [0.00039, 0.0039, 0.038, null]}}, "fermi_level_above_the_conduction_band_bottom_eV": {"300 K": [-0.14, -0.08, -0.02, 0.08], "600 K": [-0.33, -0.21, -0.09, 0.06], "900 K": [-0.54, -0.36, -0.18, 0.03]}, "conductivity_mass_in_electron_masses": {"300 K": [2.1, 2.1, 2.1, 2.3], "600 K": [2.4, 2.4, 2.4, 2.6], "900 K": [2.6, 2.6, 2.6, 2.8]}, "seebeck_mass_in_electron_masses": {"300 K": [3.8, 3.8, 3.7, 3.2], "600 K": [3.2, 3.2, 3.2, 2.9], "900 K": [2.9, 2.9, 2.8, 2.6]}, "highest_power_factor_over_relaxation_time_1e10_W_per_m_K2_s": {"300 K": 13, "600 K": 24, "900 K": 32}, "doping_at_that_power_factor_per_cm3": {"300 K": 4e+20, "600 K": 7e+20, "900 K": 1e+21}, "seebeck_coefficient_at_that_power_factor_microvolt_per_K": {"300 K": -166, "600 K": -171, "900 K": -178}, "gap_of_these_bands_eV": 4.26}, "ground_state": {"method": "r²SCAN", "program": "dft", "energy_above_hull_meV_per_atom": 19, "magnetic_order": "none"}, "notes_on_the_results": {"notes": ["The bands are r²SCAN's, corrected by a fit to HSE06's own levels at 36 k-points. Near the edges the fit misses a point that is left out of it by about 8 meV, on average.", "The bands have a gap of 4.26 eV, against a gap of 3.09 eV in r²SCAN with spin–orbit coupling.", "Within 0.3 eV of their bottom, the conduction bands have minima at the zone-boundary point k = (0, 0.5, 0.5) (one valley, shared by 2 bands). Here k is in the reciprocal axes of the conventional cell. Valleys with a barrier of under 15 meV between them count as one. Where two bands cross, the interpolation can make the crossing look like a valley.", "The sums count the calculated bands' states within 1.2 eV of the band edges, with BoltzTraP2's limit on the Fermi function's argument (fd._FD_XMAX) set to 60. For the second set, our script finds the mean squared velocity at each energy in bins of 0.005 meV, on up to eight randomly shifted k-meshes.", "BoltzTraP2 interpolated the bands from 339 k-points that symmetry leaves distinct, and misses further points near the edges by about 1 meV. The crystal's lattice planes lie up to 8.9 Å apart, so each k-point near a band edge was put on a line of 12 across the zone, at right angles to those planes. As a check, the sums were repeated with lines of half as many, and with a Fourier series that is smoother from one line to the next, each time with other random shifts. That changes the given tables of Seebeck coefficients and conductivities by 2% or less, with a coefficient's size taken as at least 86 μV/K and at most 500. The values along an axis are null wherever it conducts under 2% as well as the best, since the fit's errors of a few meV can exceed the bands' own dispersion along it.", "The values without an axis are for grains of all orientations side by side. It can conduct under 5% as well along c as it does at best, so the coefficient there is of little use.", "The highest power factor is sought among the dopings of 10¹⁷ to 10²¹ per cm³ that give the coefficient the carriers' own sign, and leave the Fermi level within 0.5 eV of the gap. At 900 K it is still rising at one of those limits."]}, "run_times": {"this_property": ["r²SCAN+SOC single point with band energies, 6 runs (26 atoms, 24 k-points): from 9 s (bands at 4 k-points) to 1.7 min (bands at 61 k-points) on 16 vCPUs, summing to 5.7 min.", "Gaussian-process model of a hybrid's correction to the bands, 3 runs: 1 to 2 s each on 4 vCPUs (Intel Xeon), summing to 5 s.", "HSE06+SOC single point with band energies, 4 runs (26 atoms, 12 k-points, light settings): from 44 s (bands at 6 k-points) to 2.7 min (bands at 9 k-points) on 32 vCPUs, summing to 5.2 min.", "r²SCAN+SOC single point with band energies, 3 runs (26 atoms, 24 k-points, bands at 65 k-points): 74 to 83 s each on 16 vCPUs (Intel Xeon), summing to 3.9 min.", "BoltzTraP2, band interpolation and Boltzmann transport, 3 runs (26 atoms, 22 bands): from 20 s (200 irreducible k-points) to 21 s (339 irreducible k-points) on 4 vCPUs (AMD EPYC), summing to 62 s.", "BoltzTraP2, band interpolation and search for valleys (26 atoms, 22 bands, 150 irreducible k-points): 2 s on 4 vCPUs (AMD EPYC).", "Together these used 5.4 vCPU-hours."]}}